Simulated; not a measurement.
{"formula": "Tm2Cu2O5", "space_group": "Pna2_1", "property": "Bader charges", "method": {"name": "r²SCAN+U (U = 3 eV on Cu), with Bader's analysis of the density", "program": "our DFT code", "known_error": "In our tests on ten compounds of lanthanides with 4f in the core, our DFT code's charge on the lanthanide was 0.03 to 0.08 e higher than VASP's, and no other element's differed by more."}, "notes": ["Sites are numbered by element in the order of the structure's list, and are given only where an element's atoms differ by 0.05 e or more.", "A Bader charge is not an oxidation state: in a salt it's usually smaller, and in an alloy it also counts how the atoms share the space.", "Our own script averages the atoms' charges, and gives any maximum of the density on a bond between two like atoms of a non-metal or metalloid to those atoms.", "The remaining notes are on the crystal's structure and ground state.", "Tm is calculated as trivalent, with its 4f electrons held in the core, so their moment and levels are left out. Its PAW file is pslibrary's, regenerated with an added f projector that was set by agreement with VASP.", "Tm's empty 4f level may really lie below the conduction band, and narrow the gap.", "In our tests on ten oxides and oxychlorides of divalent Cu, the gap in r²SCAN with a U missed measured ones by 0.4 eV on average, and was from 1.0 too narrow to 0.4 too wide.", "r²SCAN+U can choose the wrong magnetic order, or give one to a crystal that really has none."], "structure": {"cell": {"a": 10.7, "b": 3.417, "c": 12.334}, "sites": [["Tm", "4a", 0.0426, 0.22, 0], ["Tm", "4a", 0.2077, 0.2202, 0.3296], ["Cu", "4a", 0.0108, 0.3414, 0.7171], ["Cu", "4a", 0.2387, 0.1542, 0.6131], ["O", "4a", 0.0714, 0.2794, 0.5661], ["O", "4a", 0.0764, 0.7259, 0.357], ["O", "4a", 0.1248, 0.3195, 0.1649], ["O", "4a", 0.1738, 0.7209, 0.9732], ["O", "4a", 0.1781, 0.2158, 0.7644]], "relaxed_in": "r²SCAN+U (U = 3 eV on Cu)", "starting_structure": "a measured one from the Crystallography Open Database"}, "values": {"mean_charges_e": {"Tm": 2.21, "Cu": 1.12, "O": -1.33}, "charges_of_unlike_sites_e": {"O1": -1.3, "O2": -1.38, "O3": -1.29, "O4": -1.38, "O5": -1.3}, "mean_basin_volumes_Å3": {"Tm": 12.2, "Cu": 11.0, "O": 13.2}}, "ground_state": {"method": "r²SCAN+U", "program": "our DFT code", "energy_above_hull_meV_per_atom": 17, "magnetic_order_without_4f_moments": "antiferromagnetic"}, "run_times": {"this_property": ["Our DFT code, r²SCAN+U single point with Bader charges (36 atoms, 108 k-points, spin-polarised): 2.3 min on 16 vCPUs (AMD EPYC)."]}}